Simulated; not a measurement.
{"property": "migration barrier of a dopant or an impurity", "host": "WSe2", "host_structure": "bulk 2H", "guest": "Au", "defect": "interstitial Au", "charge": 1, "unpaired_electrons": 0, "choice_of_charge": "A rough first look in r²SCAN tried the charges +3, +1, 0 and −1, and set aside +3, for which it had no lowest form that held its carriers. This one was taken as the lowest of the rest over part of the gap. It needn't be the stable one at a given Fermi level.", "definition": "The highest point of the lowest path that was found on which the guest can travel without end in at least one direction, counted from the defect's lowest form (a form is a relaxed local minimum), at a fixed charge and spin. As for diffusion in equilibrium, the path needn't pass through that form, though a guest that starts there has to get out of it first. The guest may take a host atom's site while that atom stays beside it (within 3.3 Å for the lowest form, unless the path has a lower one, and about 4.7 Å on the way, or 0.3 Å more in the larger cell). It leaves out the energy to form the defect, and any trapping at others.", "method": "Plane-wave PAW DFT in our DFT code, on the host's measured lattice (Schutte et al., 1987, doi:10.1016/0022-4596(87)90057-0), with the supercell fixed and all atoms free, but for one far atom in each layer, whose two coordinates along the layer were fixed to keep the layers in register. Forms were relaxed from many starts and joined by climbing-image elastic bands, in r²SCAN at 420 eV, in 72 sites with one mean-value k-point. The search then went on from its low forms and hops in 192 sites with one mean-value k-point. In all it took 92 relaxations and 46 bands in r²SCAN. r²SCAN's barrier is from single points on the deciding structures, at 520 eV with 2×2×2 k-points. HSE06's adds to each of those the change from r²SCAN to HSE06 in the 72-site cell, where both relaxed the forms and the bands. HSE06 had no search of its own. The barrier has no spin polarisation. Single points at 420 eV, with the searches' k-points, then tested the lowest form and the highest saddle against r²SCAN's triplet and, if that lay under 2.5 eV above, against a start with opposite spins. Warnings about magnetism can come from those. A charged cell has a uniform background, and no correction, which would nearly cancel in a barrier. There is no zero-point, thermal, spin–orbit or added dispersion term.", "known_errors": "Against measured barriers of interstitials, r²SCAN missed 13 in covalent semiconductors, mostly silicon, by 0.11 eV on average (at worst 0.75 too low); 5 of H, Li and He in TiO₂, SnO₂ and In₂O₃ by 0.42 eV on average (at worst 1.15 too low); and 10 loosely measured ones, most in nitrides, by 0.43 eV on average (at worst 1.15 too low). HSE06 did about as well. None was of a halogen or in HfO₂, ZrO₂ or Al₂O₃, and a measured barrier can include trapping or be along a harder direction. The search can miss a lower form or path. A second one, with other random starts and twice the effort, moved 3 of 97 barriers by over 0.1 eV. VASP, on the same structures, came within 0.02 eV of 18 r²SCAN barriers of closed-shell defects in hosts with a gap, on average, and 0.11 at worst.", "doubts": ["Some of these results are doubtful; see the notes after them."], "migration_barrier_eV": {"r2SCAN": 0.42, "HSE06": 0.41}, "r2SCAN_barrier_is_for_travel": "within the (0 0 1) plane", "directions": {"about": "These are r²SCAN's as relaxed, and those by extent count from form A. Directions and planes are in the conventional cell, and stand for their equivalents, which together may span more dimensions than one path does. All but the lowest had a lighter search, and so are upper bounds.", "r2SCAN_barriers_by_extent_of_travel_eV": {"within the (0 0 1) plane": 0.42}}, "path": {"about": "Structures and energies here are r²SCAN's as relaxed, before the final single points, and energies count from form A. A letter stands for all of a form's copies by symmetry, and a hop may be taken either way. Up to five of the lowest forms are listed, with those on the path. Other atoms than those named may lie well off their sites.", "forms": {"A": {"r2SCAN_energy_eV": 0.0, "is": "Au between the sites. Nearest to the guest are 4 Se at 2.30 to 2.50 Å."}, "B": {"r2SCAN_energy_eV": 0.13, "is": "Au between the sites. Nearest to the guest are 6 Se at 2.61 Å."}, "C": {"r2SCAN_energy_eV": 3.08, "is": "Au on a site of Se, with a displaced Se atom 2.5 Å from it. Nearest to the guest are 1 Se at 2.45 Å and 3 W at 2.68 to 2.79 Å."}, "D": {"r2SCAN_energy_eV": 4.87, "is": "Au between the sites. Nearest to the guest are 2 Se at 2.38 to 2.40 Å, 3 W at 2.61 to 2.69 Å and 2 Se at 2.67 to 2.86 Å."}}, "hops": [{"hop": 1, "between": ["A", "A"], "largest_moves": "Au by 2.0 Å", "r2SCAN_energies_along_it_eV": [0.0, 0.19, 0.42, 0.36, 0.1, 0.0], "is_the_highest": true}], "a_sequence_of_hops_that_repeats": [1], "at_the_highest_saddle": "Nearest to the guest are 2 Se at 2.29 Å."}, "r2SCAN_as_relaxed_by_sites_in_the_supercell_eV": {"72": 0.52, "192": 0.42, "72, for the larger cell's form and saddle": 0.54}, "structures": {"about": "The cells are the host's measured ones. The atoms are those within 4.5 Å of the guest, in Å from it, as r²SCAN relaxed them. The saddle needn't lie beside the lowest form.", "space_group": "P6_3/mmc (194)", "conventional_cell_ang": [[3.282, 0.0, 0.0], [-1.641, 2.842, 0.0], [0.0, 0.0, 12.96]], "supercell_ang": [[13.128, 0.0, 0.0], [-6.564, 11.369, 0.0], [0.0, 0.0, 25.92]], "lowest_form": ["Au 0.00 0.00 0.00", "Se 0.01 0.00 2.30", "Se -1.82 -1.05 -1.34", "Se 0.01 2.11 -1.34", "Se 1.83 -1.05 -1.34", "W 0.01 0.00 -2.91", "Se -3.26 -0.01 2.02", "Se -1.62 2.83 2.02", "Se -1.63 -2.82 2.02", "Se 1.65 -2.82 2.02", "Se 1.64 2.83 2.02", "Se 3.28 -0.01 2.02", "Se -3.28 1.90 -1.31", "Se 0.01 -3.80 -1.31", "Se 3.30 1.90 -1.31", "W -1.70 -0.99 3.76", "W 0.01 1.98 3.76", "W 1.72 -0.99 3.76", "W -3.32 0.02 -3.00", "W -1.67 2.87 -3.00", "W -1.64 -2.89 -3.00", "W 1.65 -2.89 -3.00", "W 1.69 2.87 -3.00", "W 3.33 0.02 -3.00"], "highest_saddle": ["Au 0.00 0.00 0.00", "Se -0.90 -0.52 -2.04", "Se 0.90 0.52 2.04", "Se -2.44 0.47 1.74", "Se -0.81 -2.35 1.74", "Se 2.44 -0.47 -1.74", "Se 0.81 2.35 -1.74", "W -0.86 -0.49 3.48", "W 0.86 0.49 -3.48", "Se 0.80 -3.31 -1.71", "Se -0.80 3.31 1.71", "Se -2.47 2.35 -1.71", "Se 2.47 -2.35 1.71", "W -0.83 -2.48 -3.46", "W 0.83 2.48 3.46", "W -2.57 0.52 -3.46", "W 2.57 -0.52 3.46", "Se -2.46 -3.32 -1.71", "Se 2.46 3.32 1.71", "Se -4.11 -0.47 -1.71", "Se 4.11 0.47 1.71"]}, "notes_on_the_results": {"doubts": ["r²SCAN's barrier changed by -0.12 eV from the smaller supercell to the larger, so it may not be converged in the cell's size. The larger has twice as many layers but is only 15% wider, so the guest is hardly more dilute along them."]}, "warnings_in_any_run_including_those_set_aside": {"cutoff_below_recommended": "The cutoff of 420 eV is below the recommended 500 eV.", "lost_moment": "An atom or the cell lost its initial magnetic moment.", "changed_spin": "The magnetic moment of an atom or the cell changed by 0.0 Bohr magnetons between two SCF runs.", "neb_end_point": "The last end point has a residual force of 0.0527 eV/Å, so the barrier from this end point is underestimated.", "barrier_in_doubt": "The path is highest at an end point, so it has no barrier, to the accuracy of force_tolerance.", "no_starting_moments": "The calculation may have missed a lower-energy magnetic state."}, "run_times": ["a first look at one charge, with several r²SCAN relaxations side by side, in our DFT code (73 atoms): 754 s on 16 vCPUs (AMD EPYC).", "a stretch of the search, which is many r²SCAN relaxations and elastic bands, in our DFT code, 2 runs (73 atoms): 3,063 to 6,484 s each on 16 vCPUs (AMD EPYC).", "r²SCAN single point, in our DFT code, 2 runs (73 atoms): 35 to 42 s each on 16 vCPUs (AMD EPYC).", "a stretch of the search, which is many r²SCAN relaxations and elastic bands, in our DFT code, 2 runs (193 atoms): 3,114 to 7,609 s each on 32 vCPUs (AMD EPYC, Intel Xeon).", "r²SCAN single point, at the higher cutoff and on the finer mesh, in our DFT code, 4 runs (193 atoms): 558 to 615 s each on 16 vCPUs (AMD EPYC).", "relaxations in r²SCAN and then in HSE06, in our DFT code, 2 runs (73 atoms): 176 to 178 s each on 16 vCPUs (AMD EPYC).", "elastic bands in r²SCAN and then in HSE06, with their ends' relaxations, in our DFT code, 2 runs (73 atoms): 636 to 779 s each on 16 vCPUs (AMD EPYC).", "HSE06 single point, in our DFT code (73 atoms): 107 s on 16 vCPUs (AMD EPYC).", "r²SCAN single points that test a closed shell against spin-polarised states, in our DFT code (193 atoms): 681 s on 32 vCPUs (AMD EPYC).", "r²SCAN and HSE06 single points that test a closed shell against spin-polarised states, in our DFT code, 2 runs (73 atoms): 766 to 817 s each on 16 vCPUs (AMD EPYC)."]}